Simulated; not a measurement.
{"formula": "Ti2CrSi6", "space_group": "C222", "property": "orbital make-up of the electronic states", "method": {"name": "r²SCAN, with Löwdin's projections of the states", "program": "our DFT code", "known_error": "In our tests on 61 crystals, our DFT code and VASP agreed within 0.05 eV on a centre and 1 point on a share nine times in ten, but another choice of orbitals often changes a share by 10 to 60% of itself, and typically moves a centre by 0.1 eV, or by 0.3 for an early metal's d and 0.7 for a metal's p."}, "notes": ["Our DFT code projects the states on free atoms' orbitals, made orthogonal by Löwdin's method, and our own script averages over energy, so counts and shares are approximate.", "A shell's centre is the mean energy of the middle 80% of its filled states, over all its element's atoms, and its marks are the means around their 10% and 90% points. Its count includes its share of the bonds, so a formally empty shell has one too.", "Energies are from the Fermi level, and states are counted down to −17 eV. A shell may have gaps between its marks, so its centre is a mean and needn't be a level. Weight in a distant band can pull a mark far out, and the centre too.", "Densities of states are of both spins, and are converged to about 5%, except beside narrow peaks and in dips. Those at the Fermi level are averaged over about 0.1 eV, so beside a steep edge they take in its tail.", "The rest of the states lies in shells that aren't named, such as most elements' outer s, or in no orbital, as between the atoms. Most metals' empty p shells aren't projected on, so their neighbours' counts and shares take in part of that weight.", "The remaining notes are on the crystal's structure and ground state.", "r²SCAN puts the magnetic metals Cr, Fe and Co too low in energy beside many of their compounds, so one that has been made can seem unstable, most of all where that element is among its competing phases."], "values": {"filled_shells": {"Ti 3d": {"electrons_per_atom": 3.2, "centre_eV": -2.06, "lower_mark_eV": -6.4, "upper_mark_eV": -0.5}, "Cr 3d": {"electrons_per_atom": 5.5, "centre_eV": -2.04, "lower_mark_eV": -5.4, "upper_mark_eV": -0.5}, "Si 3p": {"electrons_per_atom": 2.8, "centre_eV": -4.42, "lower_mark_eV": -9.8, "upper_mark_eV": -1.3}}, "states_at_the_fermi_level_per_eV_per_atom": 0.33, "mean_states_per_eV_per_atom_in_ranges_from_the_fermi_level": {"−1.5 to 0 eV": 0.52, "−0.3 to 0 eV": 0.33, "0 to 0.3 eV": 0.32, "0 to 1.5 eV": 0.34}, "shares_at_the_fermi_level_percent": {"Ti 3d": 44, "Cr 3d": 33, "Si 3p": 17, "the rest": 7}, "states_at_the_fermi_level_per_eV_per_atom_of_its_element": {"Ti 3d": 0.65, "Cr 3d": 0.97, "Si 3p": 0.082}}, "structure": {"cell": {"a": 4.596, "b": 8.043, "c": 6.407}, "sites": [["Ti", "4k", 0.25, 0.25, 0.6645], ["Cr", "2a", 0, 0, 0], ["Si", "4g", 0, 0.3338, 0], ["Si", "8l", 0.2416, 0.4221, 0.3269]], "relaxed_in": "r²SCAN", "starting_structure": "a calculated one from the Materials Project"}, "ground_state": {"method": "r²SCAN", "program": "our DFT code", "energy_above_hull_meV_per_atom": 62, "magnetic_order": "none"}, "notes_on_the_results": {"notes": ["Within 1.5 eV of the Fermi level the density of states, per eV and atom and averaged over about 0.1 eV, is highest (0.79) at the lower end of that range. Within 1.5 eV of the Fermi level it is lowest (0.056) at +1.20 eV."]}, "run_times": {"this_property": ["Our DFT code, r²SCAN single point with density of states (9 atoms, 486 k-points, 2,890-point k-mesh for the density of states): 31 s on 16 vCPUs (AMD EPYC)."]}}